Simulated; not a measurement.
{"formula": "KSrScCl6", "space_group": "P-31c", "property": "orbital make-up of the electronic states", "method": {"name": "r²SCAN+rVV10, with Löwdin's projections of the states", "program": "our DFT code", "known_error": "In our tests on 61 crystals, our DFT code and VASP agreed within 0.05 eV on a centre and 1 point on a share nine times in ten, but another choice of orbitals often changes a share by 10 to 60% of itself, and typically moves a centre by 0.1 eV, or by 0.3 for an early metal's d and 0.7 for a metal's p."}, "notes": ["Our DFT code projects the states on free atoms' orbitals, made orthogonal by Löwdin's method, and our own script averages over energy, so counts and shares are approximate.", "A shell's centre is the mean energy of the middle 80% of its filled states, over all its element's atoms, and its marks are the means around their 10% and 90% points. Its count includes its share of the bonds, so a formally empty shell has one too.", "Energies are from the valence-band top, and states are counted down to −17 eV. A shell may have gaps between its marks, so its centre is a mean and needn't be a level. Weight in a distant band can pull a mark far out, and the centre too.", "The shares of the highest filled and the lowest empty state are means over any states that are degenerate with them. Those within 0.3 eV can differ, since a flatter band nearby can outweigh that state.", "The rest of the states lies in shells that aren't named, such as most elements' outer s, or in no orbital, as between the atoms. Most metals' empty p shells aren't projected on, so their neighbours' counts and shares take in part of that weight.", "The empty d shell of Sr is projected on for the shares, and not for the counts.", "The d shells of Sr and Sc are wide enough to take in part of the neighbours' states, so their weight in the filled states can be too high.", "The remaining notes are on the crystal's structure and ground state.", "The gap of a halide in r²SCAN+rVV10 is typically 25 to 35% too narrow, by our tests."], "structure": {"cell": {"a": 7.104, "c": 12.389}, "sites": [["K", "2b", 0, 0, 0], ["Sr", "2c", "1/3", "2/3", 0.25], ["Sc", "2d", "2/3", "1/3", 0.25], ["Cl", "12i", 0.0408, 0.3864, 0.6334]], "relaxed_in": "r²SCAN+rVV10", "starting_structure": "a calculated one from the Alexandria database"}, "values": {"filled_shells": {"K 3p": {"electrons_per_atom": 6.0, "centre_eV": -10.9, "lower_mark_eV": -10.9, "upper_mark_eV": -10.9}, "Sc 3d": {"electrons_per_atom": 1.5, "centre_eV": null, "lower_mark_eV": null, "upper_mark_eV": -1.2}, "Cl 3p": {"electrons_per_atom": 5.6, "centre_eV": -1.09, "lower_mark_eV": -2.0, "upper_mark_eV": -0.2}}, "shares_within_0.3_eV_of_the_valence_band_top_percent": {"Cl 3p": 98, "Sr 4d": 1, "the rest": 1}, "shares_within_0.3_eV_of_the_conduction_band_bottom_percent": {"Sc 3d": 87, "Cl 3p": 9, "Sr 4d": 1, "the rest": 3}, "shares_of_the_highest_filled_state_percent": {"Cl 3p": 100}, "shares_of_the_lowest_empty_state_percent": {"Sc 3d": 86, "Cl 3p": 7, "Sr 4d": 2, "the rest": 5}}, "ground_state": {"method": "r²SCAN+rVV10", "program": "our DFT code", "energy_above_hull_meV_per_atom": 33, "magnetic_order": "none"}, "notes_on_the_results": {"notes": ["Part of Sc 3d lies far down, among the s bands, which pull its lower mark down to −10.2 eV, and can pull its centre too, which comes out at −2.20 eV, so neither is given as a value.", "The highest energy at which K 3p holds most of the states is −10.88 eV, and the next band begins 8.30 eV above that."]}, "run_times": {"this_property": ["Our DFT code, r²SCAN+rVV10 single point with density of states, 2 runs (18 atoms, 48 k-points, 405-point k-mesh for the density of states): 45 to 47 s each on 16 vCPUs (Intel Xeon).", "Of these, the runs added for the analysis of the shells (methods run: r²SCAN+rVV10) used 13 vCPU-minutes.", "Of these, the runs added for the analysis of the band edges (methods run: r²SCAN+rVV10) used 12 vCPU-minutes.", "A calculation may also rest on runs that weren't added for it."]}}